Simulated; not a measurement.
{"material": "amorphous SiO₂/largely crystalline HfO₂ with an oxide layer of 75% Ge and 25% Ce", "family": "dipole layers between amorphous silica and largely crystalline hafnia", "design": {"dopant": "Ge", "codopant": "Ce", "share": 25}, "added_cations_1e14_per_cm2": {"Ce": 1.81, "Ge": 5.44}, "method": "Learned potentials made this structure. NEP89 quenched the two films, and PET-MAD relaxed them, and then, with every mass set to 25 u, melted the middle of the stack at 5000 K, held it at 3200 K for 4.5 ps, cooled it to 1400 K in 9 ps and then to 100 K, and relaxed it. r²SCAN at 500 eV (PAW, Γ point, dipole correction) then relaxed it for up to 12 steps, towards 0.12 eV/Å. Atoms tagged 0 stayed where the potentials put them, and those tagged 2 moved as one body. The undoped stacks' and crystalline oxides' values were calculated beforehand in the DFT code, with the same PAW files. A threshold shift is the vacuum step of a blank, which is the same stack with a layer of HfO₂, less this stack's.", "check_against_measurements": "This method missed its check: for six elements, differences between mean shifts were 0.32 V off, where 0.25 was allowed and predicting no change gives 0.44. That supports a large change's direction, and not its size. The other quantities are unchecked. No measured shift was compared for Ce. No measured shift was compared for Ge.", "limits": "There is no silicon channel, gate metal or fixed charge, and the layer was put at the interface by hand. The potentials have no explicit long-range electrostatics. PET-MAD's energies favour large dipoles more than r²SCAN's do, so it probably exaggerates differences between layers. The slab's free faces can set its gap. The melt's height is fixed by an assumed volume for each oxide, which the added thickness mostly repeats.", "note": "This is one small glass. Its step scatters from glass to glass by 0.6 to 1.2 V, depending on the layer, so only the mean of many is a prediction. A state's shares are as the DFT code divides it among the atoms, and another division would give other shares.", "zero_of_the_shifts": "The blank only adds HfO₂ to HfO₂, which should shift nothing, yet its vacuum step lies 0.26 ± 0.05 V from that of the stack with no layer, for an unknown cause. So the zero of these shifts is unsure by about that much, and those from the blank were mostly more negative than the measured ones.", "threshold_shift_of_all_cells_V": {"mean": -0.281, "standard_error": 0.07, "cells": 121, "mean_from_the_stack_with_no_layer": -0.006}, "r2SCAN": {"vacuum_step_hafnia_less_silica_eV": -1.822, "slab_gap_eV": 1.793, "highest_filled_state_shares": {"Si": 0.0, "O": 0.95, "Hf": 0.05, "Ge": 0.01, "Ce": 0.0}, "lowest_empty_state_shares": {"Si": 0.0, "O": 0.03, "Hf": 0.0, "Ge": 0.0, "Ce": 0.97}, "threshold_shift_V": 0.574, "largest_force_left_eV_per_angstrom": 0.107, "dopants": {"Ce": {"effective_coordination_number": 4.13, "oxygen_bond_angstrom": 2.16, "share_of_its_oxygens_on_Si": 0.5, "share_of_its_oxygens_on_Hf": 0.38}, "Ge": {"effective_coordination_number": 3.93, "oxygen_bond_angstrom": 1.759, "share_of_its_oxygens_on_Si": 0.23, "share_of_its_oxygens_on_Hf": 0.68}}, "Si_O_Si_bridges": 43, "oxygens_on_one_Si": 11, "O_O_bonds": 0}, "structure_from_the_learned_potentials": {"cell_angstrom": [10.5, 10.5, 29.0], "elements": "Si O O O O O O Si O Si O O Si O Si Si O O O O O O O Si O Si Si Si O Si O O Si O Si O O O Si Si O O O O O O Si Si O O O O O O Si Si O O O O O Si Si O O O O Si O Si O Si Hf O O Hf O O Hf Hf Hf O O Hf O O Hf O O O O O O Hf Hf O O Hf O O O O O O O O Hf O O Hf O O Hf Hf O O Hf O O O O O O Hf O Hf O O O Hf O O O Hf Hf Hf Hf O O O O O Hf Hf O O Ge O Ge Ge O O O O O O O Ge Ce O O Ce Ge Ge O O O O", "tags": "111010101010111010011001010101100011111010010110000111001101001101000001211112221112221121212212111211121112221221221211222121111212212121212222111111111111111111111111", "positions_angstrom": [[0.48, 0.954, 13.799], [1.534, 8.637, 9.51], [3.148, 2.439, 18.735], [4.388, 4.452, 6.077], [1.922, 0.622, 10.305], [7.135, 4.186, 6.01], [2.545, 2.78, 11.723], [8.097, 5.47, 6.385], [8.024, 1.785, 11.76], [2.338, 1.19, 5.821], [6.463, 1.03, 9.805], [5.652, 2.505, 7.454], [6.875, 7.143, 11.236], [7.318, 6.128, 10.097], [6.982, 3.37, 17.185], [0.326, 8.301, 8.446], [9.235, 9.896, 11.455], [5.387, 7.601, 8.054], [7.51, 8.94, 6.988], [6.864, 10.46, 12.453], [5.799, 6.34, 12.195], [2.685, 3.723, 7.789], [7.8, 0.941, 7.578], [1.12, 2.075, 11.04], [9.202, 10.196, 5.432], [6.445, 1.156, 11.395], [0.176, 9.542, 5.764], [4.873, 8.08, 9.525], [9.549, 5.746, 5.684], [3.978, 2.813, 10.898], [1.047, 5.156, 13.829], [5.148, 8.707, 5.792], [6.307, 1.23, 8.226], [0.181, 9.492, 7.378], [2.483, 9.632, 10.411], [4.558, 4.316, 10.864], [9.569, 8.147, 9.521], [3.924, 9.377, 9.673], [7.4, 4.927, 9.081], [5.132, 10.328, 6.049], [9.425, 0.536, 20.312], [1.743, 5.409, 5.849], [5.978, 4.854, 8.29], [2.788, 9.274, 12.042], [0.517, 6.892, 7.656], [3.686, 2.214, 9.435], [4.382, 5.813, 11.463], [0.481, 6.482, 6.082], [0.49, 7.967, 5.296], [2.345, 2.781, 5.363], [3.814, 0.568, 5.503], [6.152, 8.389, 10.497], [4.131, 6.794, 10.197], [0.569, 1.065, 12.196], [2.765, 4.144, 6.219], [6.256, 7.944, 6.724], [7.903, 3.619, 9.9], [7.814, 4.343, 12.653], [8.501, 5.274, 7.96], [5.089, 1.923, 11.73], [6.557, 0.323, 5.386], [7.849, 10.387, 6.317], [8.5, 0.317, 12.535], [0.283, 7.738, 11.921], [1.267, 0.123, 5.191], [1.017, 2.659, 9.488], [5.297, 0.058, 7.674], [2.272, 2.344, 8.534], [1.971, 1.234, 7.404], [5.749, 4.013, 6.9], [7.004, 6.656, 6.105], [9.504, 8.318, 11.148], [9.783, 2.215, 23.373], [3.443, 0.094, 17.005], [2.656, 8.023, 17.267], [7.964, 5.682, 19.308], [4.23, 8.372, 19.547], [3.385, 3.964, 23.8], [1.943, 7.463, 22.278], [4.534, 5.712, 23.366], [6.658, 4.862, 14.247], [3.605, 3.084, 16.116], [9.324, 0.592, 13.896], [9.781, 5.715, 23.382], [5.783, 5.713, 21.781], [5.825, 0.462, 23.747], [5.239, 2.241, 19.755], [0.18, 2.253, 18.685], [8.634, 7.466, 23.809], [4.757, 4.065, 13.764], [8.637, 0.471, 23.808], [7.063, 4.893, 17.737], [8.634, 3.963, 23.803], [4.532, 9.21, 23.372], [6.023, 9.368, 19.578], [0.533, 9.208, 21.797], [0.834, 9.273, 18.663], [4.342, 6.348, 19.982], [8.327, 8.456, 15.853], [0.576, 3.966, 23.746], [6.657, 7.25, 20.05], [10.408, 3.312, 11.525], [9.506, 4.422, 19.745], [3.061, 9.211, 21.984], [0.322, 7.145, 15.739], [8.389, 5.742, 14.993], [4.644, 1.257, 16.085], [8.312, 2.216, 21.984], [0.577, 0.465, 23.746], [7.198, 7.465, 22.275], [4.449, 4.311, 19.704], [3.385, 7.463, 23.799], [9.784, 9.214, 23.384], [0.546, 5.759, 19.694], [8.311, 9.217, 21.997], [3.057, 5.713, 21.983], [8.884, 2.33, 19.631], [0.54, 2.214, 21.791], [7.958, 9.395, 18.518], [6.843, 0.762, 20.153], [0.531, 5.718, 21.795], [3.064, 2.212, 21.99], [5.826, 3.97, 23.747], [3.524, 4.203, 17.769], [3.386, 0.461, 23.803], [4.483, 7.383, 16.188], [9.243, 6.407, 17.799], [4.392, 6.081, 17.955], [3.16, 5.875, 12.492], [7.199, 0.466, 22.28], [4.589, 0.33, 19.353], [8.31, 5.716, 21.994], [5.825, 7.459, 23.742], [9.783, 9.224, 19.752], [7.196, 3.966, 22.275], [2.832, 9.666, 18.665], [4.532, 2.213, 23.379], [8.107, 2.411, 17.819], [5.786, 2.219, 21.796], [2.924, 5.93, 15.689], [0.575, 7.465, 23.756], [5.786, 9.209, 21.79], [1.947, 3.963, 22.274], [1.948, 0.462, 22.276], [1.118, 2.246, 14.477], [1.595, 5.304, 17.886], [8.713, 3.493, 11.475], [9.583, 7.177, 20.106], [1.607, 2.246, 19.607], [9.045, 6.834, 16.113], [2.013, 0.591, 20.157], [1.312, 10.085, 14.224], [5.54, 2.701, 17.755], [5.736, 6.387, 15.18], [2.233, 6.911, 20.13], [7.13, 3.726, 20.163], [5.767, 8.544, 17.411], [3.019, 9.876, 13.75], [2.752, 3.797, 14.048], [8.232, 7.618, 11.923], [3.988, 0.744, 14.241], [1.558, 7.027, 13.443], [1.688, 6.671, 16.74], [7.252, 9.387, 16.852], [1.694, 3.973, 20.217], [6.469, 0.312, 16.216], [6.766, 3.355, 15.587], [3.518, 8.39, 14.549]]}, "structure_after_r2SCAN": {"cell_angstrom": [10.5, 10.5, 29.0], "elements": "Si O O O O O O Si O Si O O Si O Si Si O O O O O O O Si O Si Si Si O Si O O Si O Si O O O Si Si O O O O O O Si Si O O O O O O Si Si O O O O O Si Si O O O O Si O Si O Si Hf O O Hf O O Hf Hf Hf O O Hf O O Hf O O O O O O Hf Hf O O Hf O O O O O O O O Hf O O Hf O O Hf Hf O O Hf O O O O O O Hf O Hf O O O Hf O O O Hf Hf Hf Hf O O O O O Hf Hf O O Ge O Ge Ge O O O O O O O Ge Ce O O Ce Ge Ge O O O O", "tags": "111010101010111010011001010101100011111010010110000111001101001101000001211112221112221121212212111211121112221221221211222121111212212121212222111111111111111111111111", "positions_angstrom": [[0.275, 0.85, 13.708], [1.524, 8.588, 9.494], [2.505, 2.399, 18.522], [4.388, 4.452, 6.077], [1.831, 0.586, 10.29], [7.135, 4.186, 6.01], [2.408, 2.728, 11.702], [8.097, 5.47, 6.385], [7.889, 1.762, 11.766], [2.338, 1.19, 5.821], [6.384, 1.018, 9.806], [5.652, 2.505, 7.454], [6.774, 7.088, 11.235], [7.293, 6.07, 10.134], [6.437, 3.336, 17.076], [0.326, 8.301, 8.446], [9.013, 9.907, 11.317], [5.387, 7.601, 8.054], [7.51, 8.94, 6.988], [6.685, 10.437, 12.424], [5.65, 6.299, 12.167], [2.685, 3.723, 7.789], [7.8, 0.941, 7.578], [0.996, 2.028, 10.984], [9.202, 10.196, 5.432], [6.313, 1.157, 11.386], [0.176, 9.542, 5.764], [4.814, 8.082, 9.496], [9.549, 5.746, 5.684], [3.864, 2.822, 10.917], [0.708, 5.201, 13.617], [5.148, 8.707, 5.792], [6.307, 1.23, 8.226], [0.181, 9.492, 7.378], [2.438, 9.617, 10.368], [4.362, 4.344, 10.824], [9.507, 8.156, 9.445], [3.886, 9.399, 9.635], [7.396, 4.907, 9.073], [5.132, 10.328, 6.049], [8.775, 0.47, 20.193], [1.743, 5.409, 5.849], [5.978, 4.854, 8.29], [2.711, 9.214, 11.973], [0.517, 6.892, 7.656], [3.639, 2.18, 9.46], [4.197, 5.838, 11.426], [0.481, 6.482, 6.082], [0.49, 7.967, 5.296], [2.345, 2.781, 5.363], [3.814, 0.568, 5.503], [6.076, 8.342, 10.494], [4.025, 6.815, 10.148], [0.378, 1.011, 12.108], [2.765, 4.144, 6.219], [6.256, 7.944, 6.724], [7.852, 3.57, 9.864], [7.604, 4.269, 12.611], [8.501, 5.274, 7.96], [4.993, 1.961, 11.736], [6.557, 0.323, 5.386], [7.849, 10.387, 6.317], [8.318, 0.264, 12.47], [0.158, 7.851, 11.82], [1.267, 0.123, 5.191], [0.974, 2.639, 9.447], [5.297, 0.058, 7.674], [2.272, 2.344, 8.534], [1.971, 1.234, 7.404], [5.749, 4.013, 6.9], [7.004, 6.656, 6.105], [9.346, 8.342, 11.055], [9.033, 2.165, 23.223], [2.881, 0.058, 16.812], [2.131, 7.984, 17.085], [7.323, 5.63, 19.243], [3.552, 8.315, 19.386], [2.635, 3.914, 23.65], [1.192, 7.413, 22.128], [3.783, 5.662, 23.216], [6.284, 4.784, 14.123], [3.154, 3.059, 15.932], [9.143, 0.457, 13.835], [9.031, 5.664, 23.231], [5.033, 5.663, 21.631], [5.075, 0.412, 23.597], [4.59, 2.19, 19.605], [-0.478, 2.218, 18.527], [7.883, 7.416, 23.658], [4.416, 4.01, 13.588], [7.886, 0.421, 23.658], [6.509, 4.865, 17.615], [7.884, 3.913, 23.653], [3.782, 9.16, 23.221], [5.356, 9.304, 19.438], [-0.218, 9.158, 21.646], [0.21, 9.174, 18.533], [3.649, 6.288, 19.856], [7.839, 8.346, 15.851], [-0.174, 3.916, 23.596], [5.961, 7.193, 19.928], [10.287, 3.274, 11.472], [8.829, 4.358, 19.708], [2.31, 9.161, 21.834], [-0.169, 7.077, 15.629], [7.958, 5.655, 14.934], [4.167, 1.213, 16.002], [7.562, 2.166, 21.834], [-0.174, 0.414, 23.596], [6.448, 7.415, 22.124], [3.764, 4.25, 19.57], [2.634, 7.412, 23.648], [9.034, 9.164, 23.233], [-0.136, 5.69, 19.488], [7.561, 9.167, 21.847], [2.307, 5.663, 21.832], [8.268, 2.273, 19.547], [-0.211, 2.164, 21.64], [7.35, 9.307, 18.469], [6.163, 0.704, 20.022], [-0.219, 5.667, 21.644], [2.313, 2.162, 21.839], [5.076, 3.919, 23.596], [2.971, 4.152, 17.587], [2.635, 0.411, 23.652], [4.043, 7.272, 16.09], [8.812, 6.214, 17.74], [3.824, 6.02, 17.847], [2.95, 5.95, 12.423], [6.449, 0.416, 22.13], [3.936, 0.276, 19.174], [7.56, 5.666, 21.843], [5.074, 7.409, 23.592], [9.167, 9.16, 19.65], [6.446, 3.916, 22.124], [2.202, 9.622, 18.459], [3.782, 2.163, 23.228], [7.5, 2.347, 17.745], [5.036, 2.169, 21.646], [2.441, 5.849, 15.579], [-0.175, 7.415, 23.606], [5.036, 9.159, 21.639], [1.197, 3.912, 22.123], [1.198, 0.412, 22.125], [0.875, 2.142, 14.41], [1.055, 5.23, 17.737], [8.591, 3.464, 11.473], [8.882, 7.117, 19.984], [0.976, 2.208, 19.404], [8.596, 6.734, 16.071], [1.347, 0.559, 19.991], [1.1, 9.968, 14.091], [4.969, 2.683, 17.629], [5.286, 6.232, 15.126], [1.518, 6.86, 19.973], [6.426, 3.677, 20.028], [5.235, 8.464, 17.309], [2.818, 9.815, 13.654], [2.38, 3.789, 13.902], [8.131, 7.608, 11.903], [3.732, 0.712, 14.11], [1.295, 7.057, 13.362], [1.192, 6.6, 16.618], [6.737, 9.307, 16.787], [1.008, 3.912, 20.065], [5.974, 0.243, 16.183], [6.294, 3.282, 15.476], [3.267, 8.334, 14.474]]}, "run_times": ["melt and quench of 2 cells with the learned potential PET-MAD, 64 runs (168 atoms): 2,099 to 6,248 s each on 4 vCPUs (AMD EPYC, Intel Xeon).", "r²SCAN relaxation, 127 runs (168 atoms): 336 to 10,335 s each on 16 vCPUs (AMD EPYC, Intel Xeon).", "HSE06 single point, 4 runs (168 atoms): 605 to 1,280 s each on 16 vCPUs (AMD EPYC, Intel Xeon)."]}